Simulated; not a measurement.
{"formula": "CsCuHgS2", "space_group": "P2/c", "property": "relaxed structure and formation energy", "method": {"name": "r²SCAN+rVV10", "program": "dft"}, "notes": ["The values with spin–orbit coupling rest on a further run, with no atom moved. All the others leave it out.", "The hull is built from a list of measured and predicted phases of these elements, in the same method. Most of those were relaxed by a learned potential and then loosely by DFT, which in a few left the potential's cell as it was.", "In our tests the cohesive energies of 22 transition metals missed by 0.4 eV per atom on average, and a compound carries its elements' errors in proportion.", "Our list of phases has no other structure of this formula, so none was compared.", "r²SCAN+rVV10 puts Cu's and Ag's filled d levels too high, so such a compound's gap is typically 0.6 to 1.1 eV too narrow, and can close."], "values": {"formation_energy_eV_per_atom": -0.654, "energy_above_hull_meV_per_atom": 47, "cohesive_energy_eV_per_atom": 3.02, "band_gap_eV": 1.82, "gap_is_direct": false, "least_direct_gap_eV": 2.15, "density_g_per_cm3": 5.78, "volume_Å3_per_atom": 26.51, "magnetic_order": "none", "formation_energy_with_spin_orbit_eV_per_atom": -0.659, "band_gap_with_spin_orbit_eV": 1.81, "least_direct_gap_with_spin_orbit_eV": 2.14, "dimensions_of_bonding": 3, "is_polar": false, "nearest_neighbours_Å": {"Cu–S": 2.14, "Hg–S": 2.55, "Cs–S": 3.48}, "neighbours": {"Cs": "8 S at 3.48 to 3.92 Å and 2 Cu at 3.79 Å [CsS₈ cube]", "Cu": "2 S at 2.14 Å (180° apart) and 2 Hg at 3.01 Å", "Hg": "4 S (2 at 2.55 and 2 at 2.71 Å) and 2 Cu at 3.01 Å [HgS₄ tetrahedron, angles 101 to 133°]", "S": "1 Cu at 2.14 Å, 2 Hg at 2.55 and 2.71 Å and 4 Cs at 3.48 to 3.92 Å"}, "shortest_distances_of_other_pairs_Å": {"Cu–Cu": 3.27, "Hg–Hg": 3.34}, "lowest_mixture_of_other_formulas": [{"formula": "CsCu2S2", "space_group": "I4/mmm", "share_of_atoms": 0.5, "formation_energy_eV_per_atom": -0.726, "structure_is_by_analogy": true}, {"formula": "Cs2Hg3S4", "space_group": "Ibam", "share_of_atoms": 0.45, "formation_energy_eV_per_atom": -0.75, "structure_is_from": "the Materials Project"}, {"formula": "Hg", "share_of_atoms": 0.05}], "energy_above_that_mixture_meV_per_atom": 47}, "structure": {"cell": {"a": 7.815, "b": 5.762, "c": 6.54, "beta": 115.83}, "sites": [["Cs", "2e", 0, 0.2553, 0.25], ["Cu", "2b", 0.5, 0.5, 0], ["Hg", "2f", 0.5, 0.939, 0.25], ["S", "4g", 0.2868, 0.2367, 0.9133]], "relaxed_in": "r²SCAN+rVV10", "before_relaxation": {"source": "a calculated one from the Alexandria database", "space_group": "P2/c", "cell": {"a": 7.496, "b": 5.654, "c": 7.379, "beta": 106.74}, "sites": [["Cs", "2e", 0, 0.2689, 0.25], ["Cu", "2b", 0.5, 0.5, 0], ["Hg", "2f", 0.5, 0.957, 0.25], ["S", "4g", 0.298, 0.2208, 0.9504]]}}, "notes_on_the_results": {"notes": ["DFT reaches this structure both by itself and after a learned potential has taken the relaxation's first steps. No distortion of lower symmetry was looked for, except any that an order of spins or orbitals brings, so the crystal may be unstable against one.", "Through its 4 S, Hg shares edges with 2 Hg. That count leaves out Cs and Cu.", "The formation energy is relative to bcc Cs, fcc Cu, solid Hg and orthorhombic S₈.", "No moments survive from a start with parallel spins.", "The band gap is indirect, from the zone-boundary point k = (0, 0.5, 0) to a point near k = (0, 0.07, 0). The least direct gap lies at the zone-boundary point k = (0, 0.5, 0). Here k is in the reciprocal axes of the conventional cell."], "on_the_method": {"known_error": "On compounds with a large volume per atom in our tests, it missed measured formation enthalpies by 0.06 eV per atom and volumes by 1.7% on average. Its competing phases and elements may have used any of our builds. Put on one zero, their energies agreed within 0.13 meV per atom in nine of ten, but about one magnetic run in fifty ended in another state."}}, "run_times": {"relaxation_and_ground_state": ["The learned potential PET-MAD, first guess at the structure, which DFT may not use (10 atoms): 13 s on 4 vCPUs (AMD EPYC).", "r²SCAN+rVV10 single point, 3 runs (10 atoms): from 9 s (24 k-points) to 17 s (36 k-points, spin-polarised) on 4 vCPUs (Intel Xeon), summing to 43 s.", "r²SCAN+rVV10 single point (10 atoms, 150 k-points): 11 s on 16 vCPUs (Intel Xeon).", "r²SCAN+rVV10 relaxation, 2 runs (10 atoms, 36 k-points): 8 s (2 steps) and 18 s (8 steps) on 16 vCPUs (Intel Xeon).", "r²SCAN+rVV10 relaxation, 2 runs (10 atoms, 24 k-points): 8 s (2 steps) and 22 s (8 steps) on 4 vCPUs (Intel Xeon).", "r²SCAN+rVV10 single point with band energies (10 atoms, 36 k-points, bands at 107 k-points): 16 s on 16 vCPUs (Intel Xeon).", "r²SCAN+rVV10 single point with band energies, 2 runs (10 atoms, 36 k-points): 10 s (bands at 8 k-points) and 19 s (bands at 45 k-points) on 4 vCPUs (Intel Xeon).", "r²SCAN+rVV10+SOC single point with band energies (10 atoms, 24 k-points, bands at 14 k-points): 12 s on 16 vCPUs (Intel Xeon).", "Together these used 25 vCPU-minutes."]}}